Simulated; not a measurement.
{"formula": "Sr5In2Ga", "space_group": "Pbam", "property": "magnetic ground state among collinear orders", "method": {"name": "r²SCAN", "program": "dft", "known_error": "On metals with no moment on V to Ni or in an f shell in our tests, it told rightly whether a magnet has a net moment or is an antiferromagnet in 4 of 7, gave moments to 7 of 18 that have no magnetic order, and made weak magnets' moments several times too large. Its competing phases and elements may have used any of our builds. Put on one zero, their energies agreed within 0.13 meV per atom in nine of ten, but about one magnetic run in fifty ended in another state."}, "notes": ["The moments are spins alone, and a site's is that within a sphere whose radius is about 0.4 of its atom's shortest bond.", "A label such as Sr2 counts that element's sites, in the structure's order."], "caution": "Some of these results are doubtful; see the notes after them.", "structure": {"cell": {"a": 7.437, "b": 13.995, "c": 5.639}, "sites": [["Sr", "2a", 0, 0, 0], ["Sr", "4g", 0.135, 0.2838, 0], ["Sr", "4h", 0.1653, 0.5996, 0.5], ["In", "4h", 0.1245, 0.8572, 0.5], ["Ga", "2c", 0, 0.5, 0]], "relaxed_in": "r²SCAN", "starting_structure": "a calculated one from the Alexandria database"}, "values": {"magnetic_order": "antiferromagnetic", "kind_of_order_is_decided_in_this_method": false, "net_moment_μB_per_formula_unit": 0.0, "site_moments_μB": {"Sr2": [0.03, -0.03, 0.0], "In": [0.13, -0.13, 0.08, -0.08], "Ga": [0.24, -0.24]}, "list_of_orders": [{"order": "the ground state's order (spins opposed in all of the Ga–Ga pairs at 7.42 Å and half at 7.89 Å)", "energy_meV_per_magnetic_atom": -3.1}, {"order": "spins opposed in none of the Ga–Ga pairs at 7.42 Å and all at 7.89 Å", "energy_meV_per_magnetic_atom": -1.2}, {"order": "parallel spins", "energy_meV_per_magnetic_atom": 0}, {"order": "no moments", "energy_meV_per_magnetic_atom": 2.5}]}, "ground_state": {"method": "r²SCAN", "program": "dft", "energy_above_hull_meV_per_atom": 66}, "notes_on_the_results": {"notes": ["By their coarse meshes of k-points, the list's energies can be several meV off.", "The magnetic order is undecided, since the lowest states are too close to rank with confidence. One of them has a net moment of 0.6 μB per formula unit, and the values are for another. Spins are opposed in all of the Ga–In pairs at 4.44 Å and in none of the Ga–Ga pairs at 5.64 Å. DFT often gives a metal weak moments that the real one lacks, so this one's may not be real.", "This is the lowest state found from nine collinear starts. The list's distances and energies, per magnetic atom, are from rougher runs with fewer k-points, on the structure relaxed from parallel spins. With the two compared states relaxed and with the full k-points, this state lies 3.7 meV per magnetic atom below parallel spins. The atoms that count as magnetic here are half of the In and all of the Ga.", "In its magnetic order, a distortion shifts atoms by up to 0.07 Å, which is averaged out in the structure that is given."]}}